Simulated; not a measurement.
{"formula": "CsYbSe2", "space_group": "P6_3/mmc", "property": "plasma frequency and Fermi velocity", "method": {"name": "r²SCAN+rVV10", "program": "The DFT code and BoltzTraP2 26.3.1", "known_error": "In our tests on 28 metals, its plasma frequencies missed the measured ones by 13% in the median and were mostly too high, most of all in the magnets Fe and FeSn, at 1.7 and 2.6 times the measured."}, "notes": ["BoltzTraP2 interpolated the bands from 200 irreducible k-points. The sums over the Fermi surface are at 300 K, without spin–orbit coupling, averaged over magnetic domains. The plasma frequency is Drude's, unscreened. All electrons are taken to have one mean free path λ, which isn't calculated. Correlations that make electrons heavier are left out.", "These are the figures of the magnetic order that is given, and can change much with that order.", "The remaining notes are on the crystal's structure and ground state.", "r²SCAN binds trivalent Yb too weakly, by about 0.6 eV for each Yb atom beyond its usual error, and divalent YbCl₂ by 0.4, in our tests against measurement. It also puts Yb's filled 4f levels too high, which narrows the gap of a compound of divalent Yb or closes it.", "r²SCAN+rVV10 can give a metal moments that are too large, or that the real one lacks, and can choose the wrong order."], "caution": "Some of these results are doubtful; see the notes after them.", "structure": {"cell": {"a": 4.2, "c": 16.443}, "sites": [["Cs", "2c", "1/3", "2/3", 0.25], ["Yb", "2a", 0, 0, 0], ["Se", "4f", "1/3", "2/3", 0.5915]], "relaxed_in": "r²SCAN+rVV10", "starting_structure": "a measured one from the Crystallography Open Database"}, "values": {"plasma_frequency_eV": 1.17, "rms_fermi_velocity_1e5_m_per_s": 1.33, "resistivity_times_mean_free_path_1e-16_ohm_m2": 71.4, "lowest_plasma_frequency_eV": 0.14, "highest_plasma_frequency_eV": 1.43, "resistivity_times_mean_free_path_along_best_axis_1e-16_ohm_m2": 48.1, "resistivity_times_mean_free_path_along_worst_axis_1e-16_ohm_m2": null}, "ground_state": {"method": "r²SCAN+rVV10", "program": "dft", "energy_above_hull_meV_per_atom": 1, "magnetic_order": "antiferromagnetic"}, "notes_on_the_results": {"notes": ["The plasma frequency is 1.43 eV in the ab plane and 0.14 along c, with a root mean square of 1.17. On their own k-mesh, these sums have 0.93 states per eV and atom at the Fermi level.", "The resistivity times λ is 48.1 × 10⁻¹⁶ Ω m² in the ab plane and 2200 along c, with a harmonic mean of 71.4. A product of over 999 isn't given as a value, since it is only rough, and the k-mesh's noise can make it far too low.", "A plasma frequency under 0.2 eV may be mostly the k-mesh's noise.", "The remaining notes are on the crystal's structure and ground state.", "With an open 4f shell on Yb, the crystal may really have a gap: in our tests r²SCAN left none in NaYbS₂, to which HSE06 gave 2.2 eV."]}, "run_times": {"this_property": ["r²SCAN+rVV10 single point with band energies, 5 runs (16 atoms, 216 k-points, spin-polarised): from 2.2 min (bands at 42 k-points) to 4.4 min (bands at 320 k-points) on 16 vCPUs (AMD EPYC), summing to 17 min.", "BoltzTraP2, band interpolation and Boltzmann transport, 3 runs (16 atoms, 16 bands): from 3 s (42 irreducible k-points) to 4 s (200 irreducible k-points) on 4 vCPUs (AMD EPYC), summing to 11 s.", "Together these used 4.5 vCPU-hours."]}}